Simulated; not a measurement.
{"formula": "PrFe4B4", "space_group": "P4_2/n", "property": "relaxed structure and formation energy", "method": {"name": "r²SCAN", "program": "our DFT code", "known_error": "On magnetic metals in our tests, it missed measured formation enthalpies by 0.08 eV per atom and volumes by 2% on average. Its competing phases and elements may have used one too. Put on one zero, their energies agreed within 0.13 meV per atom in nine of ten, but about one magnetic run in fifty ended in another state."}, "notes": ["A learned potential took the relaxation's first steps, and DFT finished it. No distortion of lower symmetry was looked for, except any that an order of spins or orbitals brings, so the crystal may be unstable against one.", "The hull is built from a list of measured and predicted phases of these elements, in the same method. Most of those were relaxed by a learned potential and then loosely by DFT, which in a few left the potential's cell as it was.", "The states at the Fermi level are averaged over about 0.1 eV.", "Our list of phases has no other structure of this formula, so none was compared.", "Pr is calculated as trivalent, with its 4f electrons held in the core, so their moment and levels are left out. Its PAW file is pslibrary's, regenerated with an added f projector that was set by agreement with VASP.", "Holding 4f in the core leaves false steps in formation energy from one lanthanide to the next. The energy above the hull mostly cancels these steps. r²SCAN puts the magnetic metals Cr, Fe and Co too low in energy beside many of their compounds, so one that has been made can seem unstable, most of all where that element is among its competing phases. In our tests, the formation energies of CoSb, Co₂P, Zr₂Co, HfCo₂, FeGe, FeSi and Cr₃Si lay about 0.1 to 0.2 eV per atom above measured ones, but those of Pt's alloys with Cr or Fe (CrPt₃, FePt, FePt₃ and Fe₃Pt) lay about as far below. A frozen 4f shell overstates the lanthanides' contraction. In our r²SCAN tests against measured cells, insulators' volumes were typically 2% too large with Pr or Nd and 1 to 2% too small with Dy to Tm, against 0.5% too large with Y, La or Lu.", "r²SCAN can give a metal moments that are too large, or that the real one lacks, and can choose the wrong order."], "structure": {"origin_choice": 2, "cell": {"a": 7.146, "c": 3.865}, "sites": [["Pr", "2a", 0.25, 0.25, 0.25], ["Fe", "8g", 0.1153, 0.6338, 0.1356], ["B", "8g", 0.0504, 0.9174, 0.1393]], "relaxed_in": "r²SCAN", "before_relaxation": {"source": "a calculated one from the Materials Project", "space_group": "P4_2/n", "origin_choice": 2, "cell": {"a": 7.094, "c": 3.807}, "sites": [["Pr", "2a", 0.25, 0.25, 0.25], ["Fe", "8g", 0.1171, 0.6386, 0.1438], ["B", "8g", 0.0466, 0.915, 0.1448]]}}, "values": {"formation_energy_eV_per_atom": -0.283, "energy_above_hull_meV_per_atom": 53, "band_gap_eV": 0.0, "states_at_fermi_level_per_eV_per_atom": 0.43, "unenhanced_sommerfeld_coefficient_mJ_per_K2_per_mol_of_atoms": 1.01, "density_g_per_cm3": 6.86, "volume_Å3_per_atom": 10.96, "magnetic_order_without_4f_moments": "antiferromagnetic", "kind_of_order_is_decided_in_this_method": true, "net_moment_without_4f_moments_μB_per_formula_unit": 0.0, "dimensions_of_bonding": 3, "is_polar": false, "nearest_neighbours_Å": {"B–B": 1.75, "Fe–B": 2.02, "Pr–B": 2.8}, "neighbours": {"Pr": "12 B (4 at 2.80, 4 at 2.88 and 4 at 3.41 Å), 8 Fe (4 at 2.94 and 4 at 3.12 Å) and 2 Pr at 3.86 Å [4 more Fe at 3.63 Å]", "Fe": "5 B (4 at 2.02 to 2.12 and 1 at 2.42 Å), 6 Fe (1 at 2.54, 4 at 2.64 and 1 at 2.73 Å) and 2 Pr at 2.94 and 3.12 Å", "B": "1 B at 1.75 Å, 5 Fe (4 at 2.02 to 2.12 and 1 at 2.42 Å) and 3 Pr (1 at 2.80, 1 at 2.88 and 1 at 3.41 Å)"}, "lowest_mixture_of_other_formulas": [{"formula": "PrB4", "space_group": "P4/mbm", "share_of_atoms": 0.556, "formation_energy_eV_per_atom": -0.604, "structure_is_from": "the Materials Project"}, {"formula": "Fe", "share_of_atoms": 0.444}], "energy_above_that_mixture_meV_per_atom": 53}, "notes_on_the_results": {"notes": ["The formation energy is relative to double hcp Pr, ferromagnetic bcc Fe and α-rhombohedral B.", "The relaxed crystal is itself among the listed phases, one from the Materials Project, and the Materials Project or the COD lists a sample in its space group."]}, "run_times": {"relaxation_and_ground_state": ["The learned potential PET-OMat, first guess at the structure, which DFT may not use (18 atoms): 10 s on 4 vCPUs (Intel Xeon).", "Our DFT code, r²SCAN single point, 3 runs (18 atoms): from 13 s (224 k-points, light settings) to 19 s (48 k-points, spin-polarised) on 4 vCPUs (AMD EPYC), summing to 51 s.", "Our DFT code, r²SCAN single point, 40 runs (spin-polarised): from 12 s (18 atoms, 250 k-points, light settings) to 52 s (18 atoms, 224 k-points, light settings) on 16 vCPUs (AMD EPYC), summing to 20 min.", "Our DFT code, r²SCAN relaxation, 7 runs (spin-polarised): from 25 s to 69 s (both of those: 18 atoms, 192 k-points, 8 steps) on 16 vCPUs (AMD EPYC), summing to 4.5 min.", "Our DFT code, r²SCAN single point with band energies (36 atoms, 256 k-points, bands at 107 k-points, spin-polarised): 82 s on 16 vCPUs (AMD EPYC).", "Together these used 6.9 vCPU-hours."]}}